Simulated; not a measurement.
{"material": "amorphous Sn₄₆Ga₂₉Zn₁₆Hf₉ oxide", "family": "amorphous oxide semiconductors", "design": {"base": "Sn", "second": "Zn", "second_percent": 16, "third": "Hf", "third_percent": 9, "fourth": "Ga", "fourth_percent": 29}, "nominal_atomic_percent": {"Ga": 10.76, "Hf": 3.34, "O": 62.89, "Sn": 17.07, "Zn": 5.94}, "method": "One cell of this glass, which learned potentials quenched from the melt and DFT then relaxed. One cell's values scatter about the glass's. Springs kept the hot anions from pairing. So fast a quench leaves more disorder than a real glass has, and the composition may really crystallise or unmix. VASP then calculated the cells in r²SCAN+rVV10 at one k-point, without spin. A cell counts as relaxed if no force is over 0.15 eV/Å. A learned potential proposes how the ions follow a strain or a field, and directions in which it slides are pinned. That can leave one cell's modulus a fifth too high. The moduli are Voigt's averages, an upper bound. Neighbours are counted within 1.32 times the cation's usual distance to its three nearest anions, and their means are over the cations. The mean bond length averages each kind of bond's median. The formation energy is from the elements' crystals and molecules, whose runs had their own cutoff and k-meshes, with no correction. The electrons' responses are plain r²SCAN's. ε∞ is from our DFT code, by perturbation theory on a 3×3×3 mesh, with the cells as VASP had relaxed them. The ions' part of κ is VASP's, with Born charges from a finite field at one k-point. The spectrum is VASP's, of independent electrons on a 3×3×3 mesh, with the empty bands raised by HSE06's shift. Tauc's line is fitted where α is 30,000 to 200,000 per cm, and no gap is given where it ends well below the cells' lowest transitions. The index is at 633 nm, from our DFT code's ε∞, with that spectrum's dispersion.", "check_against_measurements": {"summary": "Against measurements on dense films and bulk glasses of oxides and oxynitrides, this method's mean error, and its root-mean-square error in a change, were: density 1% low and 5% (45 cases); Young's modulus 18% low and 21% (29 cases); index 1% high and 3% (34 cases); dielectric constant κ 3% low and 37% (76 cases); Tauc gap 13% low and 23% (31 cases, and 1 with no value). Over amorphous materials of all sorts, they were 1% high and 2% for 50 bond lengths, and 1% high and 13% for 53 coordination numbers. No formation energy or thermal conductivity was compared. Those cases had ε∞ from VASP's finite field at one k-point, so the index and κ with our DFT code's ε∞ haven't been compared with measurements.", "properties": {"density": {"bar": "met", "least_change_taken_as_resolved": "12%"}, "Young's modulus": {"bar": "missed, with an error in a change of 21% (23% among films), against a bar of 11% and 64% for predicting no change", "least_change_taken_as_resolved": "26%"}, "refractive index": {"bar": "missed, with an error in a change of 4.1% among films, against a bar of 3.5% and 19% for predicting no change", "least_change_taken_as_resolved": "7%"}, "dielectric constant κ": {"bar": "missed, with an error in a change of 37% (45% among films), against a bar of 15% and 90% for predicting no change", "least_change_taken_as_resolved": "57%"}, "mean bond length": {"bar": "missed, with an error in a change of 2.7% among films, against a bar of 2% and 22% for predicting no change", "least_change_taken_as_resolved": "4%"}, "mean coordination number": {"bar": "missed, with an error in a change of 13% (15% among films), against a bar of 10% and 69% for predicting no change", "least_change_taken_as_resolved": "17%"}}}, "atoms_in_the_cell": {"Ga": 10, "Hf": 4, "O": 63, "Sn": 17, "Zn": 6}, "density_g_per_cm3": 6.727, "youngs_modulus_gpa": 124.543, "mean_coordination": 5.486, "mean_bond_length_angstrom": 2.026, "formation_energy_ev_per_atom": -2.032, "static_dielectric_constant": 15.837, "refractive_index": 2.091, "tauc_gap_ev": 2.768, "bulk_modulus_gpa": 113.934, "shear_modulus_gpa": 47.254, "electronic_dielectric_constant": 4.21, "hse06_gap_between_levels_at_gamma_ev": 2.685, "failures": [], "structure_from_the_learned_potential": {"cubic_cell_side_angstrom": 10.616, "positions_angstrom": {"Ga": [[0.374, 10.029, 8.914], [0.316, 3.972, 3.981], [6.888, 8.822, 2.256], [1.586, 6.276, 2.791], [10.091, 0.86, 3.776], [8.547, 0.033, 6.745], [3.103, 9.045, 8.003], [6.513, 8.007, 5.41], [4.209, 8.55, 3.816], [2.829, 1.083, 9.351]], "Hf": [[8.67, 7.257, 10.298], [9.01, 6.966, 3.526], [3.849, 1.71, 3.368], [9.711, 3.984, 1.437]], "O": [[3.702, 3.727, 4.358], [0.717, 10.342, 4.5], [7.614, 10.511, 1.858], [6.895, 3.511, 8.157], [9.445, 4.998, 3.306], [8.754, 3.654, 5.905], [0.034, 6.483, 10.237], [1.113, 0.736, 10.084], [5.862, 6.345, 7.357], [2.1, 0.177, 7.858], [9.43, 1.351, 7.895], [7.555, 8.353, 3.901], [10.074, 9.57, 7.278], [3.372, 2.74, 10.128], [0.993, 2.807, 5.229], [8.457, 7.95, 1.643], [5.079, 1.206, 1.893], [6.337, 4.27, 5.304], [7.08, 9.036, 9.45], [0.678, 3.752, 0.013], [3.343, 1.299, 5.484], [6.976, 1.178, 9.919], [2.336, 5.588, 9.325], [4.191, 3.888, 7.46], [1.334, 3.545, 7.657], [8.713, 0.974, 5.001], [8.031, 6.5, 5.589], [2.481, 7.76, 3.774], [4.815, 9.578, 7.453], [5.331, 9.504, 4.929], [2.93, 5.773, 6.421], [6.628, 6.911, 0.024], [10.272, 7.719, 5.049], [2.193, 8.893, 1.069], [5.018, 6.982, 4.658], [2.501, 8.691, 6.249], [10.538, 10.571, 2.123], [4.62, 1.433, 8.208], [0.261, 6.413, 7.273], [6.412, 3.329, 0.21], [5.759, 1.656, 4.562], [6.853, 0.737, 7.174], [7.618, 2.962, 2.731], [3.161, 10.327, 3.154], [3.943, 7.635, 9.03], [4.067, 10.382, 10.024], [8.971, 2.288, 0.46], [5.098, 8.605, 2.149], [6.726, 5.791, 2.765], [1.534, 8.541, 8.896], [10.293, 2.456, 2.889], [7.695, 8.918, 6.555], [1.057, 4.523, 2.276], [8.482, 5.25, 0.566], [2.445, 2.285, 2.041], [0.2, 7.512, 2.548], [9.738, 9.075, 10.004], [9.371, 4.098, 8.443], [8.362, 6.607, 8.321], [1.315, 5.503, 4.509], [2.669, 6.147, 1.258], [4.549, 4.441, 1.986], [4.882, 5.048, 9.817]], "Sn": [[6.932, 1.7, 1.337], [7.478, 5.057, 6.927], [2.642, 4.053, 0.926], [1.334, 9.262, 2.856], [1.955, 7.35, 10.4], [5.856, 10.47, 8.953], [5.126, 3.155, 9.139], [4.007, 5.82, 8.116], [5.183, 5.126, 3.89], [7.486, 2.671, 4.691], [0.488, 4.965, 8.87], [8.373, 2.496, 9.151], [9.29, 7.702, 6.867], [2.675, 3.66, 6.121], [1.514, 7.054, 5.766], [6.239, 5.215, 0.895], [5.118, 0.523, 6.137]], "Zn": [[6.047, 7.54, 8.907], [10.305, 2.809, 6.833], [1.876, 0.012, 5.952], [0.831, 1.523, 1.166], [3.992, 9.937, 1.241], [9.165, 9.921, 0.919]]}}, "structure_relaxed_by_dft": {"cubic_cell_side_angstrom": 10.603, "positions_angstrom": {"Ga": [[0.366, 10.038, 8.885], [0.314, 3.96, 3.978], [6.878, 8.815, 2.263], [1.585, 6.264, 2.789], [10.062, 0.849, 3.756], [8.539, 0.026, 6.722], [3.097, 9.04, 7.991], [6.492, 7.996, 5.428], [4.19, 8.561, 3.825], [2.823, 1.097, 9.337]], "Hf": [[8.66, 7.26, 10.279], [8.963, 6.938, 3.51], [3.838, 1.705, 3.366], [9.69, 3.984, 1.436]], "O": [[3.709, 3.72, 4.343], [0.691, 10.314, 4.496], [7.609, 10.507, 1.863], [6.899, 3.508, 8.156], [9.423, 4.974, 3.313], [8.748, 3.639, 5.906], [0.035, 6.47, 10.232], [1.106, 0.745, 10.073], [5.861, 6.354, 7.335], [2.093, 0.186, 7.839], [9.433, 1.325, 7.902], [7.549, 8.357, 3.917], [10.08, 9.556, 7.236], [3.375, 2.755, 10.118], [0.992, 2.776, 5.215], [8.456, 7.943, 1.643], [5.068, 1.207, 1.889], [6.327, 4.267, 5.306], [7.08, 9.035, 9.454], [0.675, 3.73, 0.011], [3.332, 1.334, 5.501], [6.965, 1.184, 9.904], [2.342, 5.578, 9.314], [4.212, 3.879, 7.441], [1.355, 3.516, 7.653], [8.688, 0.97, 4.992], [8.027, 6.485, 5.58], [2.467, 7.746, 3.775], [4.814, 9.57, 7.444], [5.326, 9.508, 4.935], [2.926, 5.75, 6.41], [6.617, 6.929, 0.044], [10.256, 7.68, 5.035], [2.195, 8.876, 1.075], [4.998, 6.98, 4.657], [2.507, 8.674, 6.233], [10.524, 10.549, 2.107], [4.614, 1.439, 8.2], [0.27, 6.397, 7.271], [6.387, 3.325, 0.225], [5.75, 1.658, 4.55], [6.849, 0.752, 7.162], [7.607, 2.968, 2.721], [3.145, 10.315, 3.176], [3.937, 7.628, 9.024], [4.061, 10.369, 10.008], [8.962, 2.283, 0.464], [5.08, 8.597, 2.154], [6.745, 5.805, 2.78], [1.526, 8.535, 8.885], [10.276, 2.448, 2.867], [7.677, 8.901, 6.578], [1.041, 4.522, 2.258], [8.455, 5.241, 0.555], [2.444, 2.292, 2.045], [0.186, 7.488, 2.543], [9.719, 9.063, 9.965], [9.368, 4.087, 8.427], [8.357, 6.594, 8.313], [1.332, 5.474, 4.506], [2.678, 6.137, 1.253], [4.558, 4.462, 1.988], [4.903, 5.058, 9.787]], "Sn": [[6.921, 1.697, 1.334], [7.48, 5.05, 6.927], [2.635, 4.05, 0.927], [1.315, 9.238, 2.852], [1.957, 7.342, 10.383], [5.853, 10.459, 8.941], [5.13, 3.159, 9.131], [4.007, 5.814, 8.095], [5.184, 5.134, 3.89], [7.478, 2.678, 4.68], [0.498, 4.948, 8.857], [8.379, 2.488, 9.141], [9.288, 7.689, 6.854], [2.691, 3.617, 6.112], [1.514, 7.034, 5.751], [6.245, 5.219, 0.9], [5.112, 0.536, 6.133]], "Zn": [[6.039, 7.533, 8.904], [10.309, 2.784, 6.824], [1.857, 0.011, 5.935], [0.808, 1.538, 1.162], [3.984, 9.927, 1.239], [9.153, 9.906, 0.907]]}}, "run_times": ["r²SCAN response to a field in our DFT code, 4 runs (97 to 102 atoms): 29 to 41 s each on one H100."]}